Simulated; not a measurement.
{"material": "La₂Ni₃ on ZnO(10-10)", "family": "contacts to zinc oxide and gallium oxide", "design": {"semiconductor": "ZnO", "face": "(10-10)", "contact": "La2Ni3"}, "name": "La₂Ni₃ on ZnO(10-10)", "semiconductor": "ZnO", "semiconductor_face": "(10-10)", "contact": "La2Ni3", "contact_structure": "relaxed from COD 1540869", "contact_space_group": "Cmce", "spin": "none, so any magnetic order is left out", "terminating_element": null, "segregated_element": null, "method": "Periodic cells of alternating semiconductor and contact, each with two interfaces and its own orientation of the contact, which takes the strain. The learned potential PET-MAD chose each cell's endings and arrangement. Our DFT code then relaxed all but the semiconductor's middle in r²SCAN (PAW, 480 eV). A barrier joins r²SCAN's Fermi level to the bulk's HSE06 band edges through the electrostatic potential in that middle, with spin–orbit coupling in the valence edge. It and the interface energy are means of the cell's two interfaces. The interface energy is against the bulk semiconductor and the strained contact, whose strain energy is the learned potential's, at the chemical potentials given, which are in the middle of any range that is left free, and against the pure element for any added atoms. That with no reservoir has each cell at the potentials that favour it least, of those that the two crystals allow. A relaxation has settled once its forces are under 0.12 eV/Å and the next step promises under 0.03 eV, or once they are under 0.35 eV/Å and two steps have gained under 0.03 eV.", "check_against_measurements": {"summary": "This method failed its comparison with measurements on such contacts. Against published electron barriers of 28 contacts on ZnO and β-Ga₂O₃, it was 0.57 eV off (root mean square), and 0.28 eV too low on average. The difference between two contacts was 0.75 eV off, which is worse than the 0.25 eV of predicting none, as it makes barriers vary with the metal far more than measured ones do. Compounds and interface energies are unchecked. That comparison came before the search was made to favour stoichiometric faces, and a rerun of most of its cases was still worse than predicting none. The calculated gaps of ZnO and β-Ga₂O₃ are only 2.50 and 4.19 eV, against a measured 3.35 (as quoted in Allen's thesis, University of Canterbury, 2008) and 4.88 (as quoted by Mock et al., Physical Review B 96, 245205, 2017), so hole barriers are probably too low. So these values are this method's, and aren't known to be a real contact's.", "properties": {}}, "notes": ["every interface is clean and at 0 K; the search lets the outer 3 to 4 Å of each crystal mix, which for a reactive metal can take up most or all of the contact, as that may be only 11 Å thick", "the search is short and can miss the lowest arrangement, and the barriers have no image lowering or band bending", "the k-mesh is shifted to leave out the zone's centre, so states at a band's very edge aren't sampled; a negative barrier means that the Fermi level lies in the band, and its size is rough", "VASP supplied the band edges' small steps from the k-mesh to the true extrema, and the spin–orbit shift", "in choosing the cells, any more or less O than a stoichiometric face has was priced at whichever end of the semiconductor's range of chemical potentials favours it least"], "caution": "Some of these results are doubtful; see the notes after them.", "electron_barrier_eV": -0.36, "hole_barrier_eV": 2.86, "hse06_band_gap_eV": 2.5, "interface_energy_J_per_m2": -2.44, "interface_energy_with_no_reservoir_J_per_m2": -1.82, "values_are": "means over the cells", "cells_without_a_result": 0, "barrier_standard_error_eV": 0.27, "barrier_standard_error_is": "from the 0.27 eV by which such a contact's cells usually scatter", "chemical_potentials_against_the_elements_eV": {"Zn": -1.64, "O": -1.64, "La": -0.34, "Ni": -0.23}, "cells": [{"contact_face": "(001)", "contact_strains_percent": [5.3, 0.8], "area_angstrom2": 50.8, "formula": "La24Ni26O50Zn49", "electron_barrier_eV": -0.36, "hole_barrier_eV": 2.86, "interface_energy_J_per_m2": -2.44, "rough_electron_barriers_at_the_semiconductors_upper_and_lower_faces_from_the_field_in_its_middle_eV": [-0.26, -0.46], "k_mesh": [6, 4, 1], "largest_force_eV_per_angstrom": 0.067, "relaxation_settled": true, "thickest_mixed_layer_angstrom": 5.4, "contact_atoms": 50, "contact_atoms_over_3.6_angstrom_from_the_semiconductors": 22, "structure_from_the_learned_potential": {"lattice_angstrom": [[0.0, 5.226, 0.0], [-9.716, 0.0, 0.0], [2.956, 0.57, 44.37]], "species": ["Ni", "Ni", "Ni", "Ni", "La", "La", "Ni", "Ni", "O", "La", "Zn", "Zn", "La", "O", "O", "Zn", "La", "O", "O", "La", "Zn", "Zn", "O", "Zn", "O", "O", "Zn", "O", "O", "O", "Zn", "Zn", "Zn", "Zn", "O", "Zn", "O", "Zn", "O", "Zn", "O", "Zn", "O", "Zn", "O", "Zn", "O", "Zn", "O", "Zn", "O", "Zn", "O", "Zn", "O", "Zn", "O", "Zn", "O", "Zn", "O", "Zn", "O", "Zn", "O", "Zn", "O", "Zn", "O", "Zn", "O", "Zn", "O", "Zn", "O", "Zn", "O", "Zn", "O", "Zn", "O", "Zn", "Zn", "Zn", "O", "O", "O", "O", "O", "Zn", "Zn", "O", "Zn", "Zn", "Zn", "Zn", "O", "O", "O", "Zn", "O", "O", "O", "Zn", "Zn", "La", "O", "La", "O", "La", "O", "Ni", "La", "La", "Ni", "Zn", "Zn", "La", "Zn", "Ni", "Ni", "Ni", "Ni", "La", "La", "Ni", "Ni", "La", "La", "Ni", "Ni", "Ni", "Ni", "La", "La", "Ni", "Ni", "La", "La", "Ni", "Ni", "Ni", "Ni", "La", "La", "Ni", "Ni", "La", "La"], "cartesian_positions_angstrom": [[-5.53, 0.355, -15.552], [-0.777, 0.367, -15.618], [-0.722, 3.147, -15.611], [-5.606, 3.082, -15.491], [-3.032, 1.829, -14.668], [-8.391, 4.171, -13.984], [-4.449, 4.391, -13.801], [-1.941, 4.417, -13.85], [-8.162, 1.324, -13.524], [-5.961, 1.823, -12.854], [-3.222, 0.393, -12.031], [-2.861, 3.14, -11.897], [-0.169, 1.399, -11.891], [-8.987, 3.781, -11.839], [-6.295, 2.7, -10.825], [-2.446, 4.67, -9.864], [-7.887, 4.005, -9.753], [-9.567, 0.813, -9.595], [-6.22, 0.232, -9.244], [-4.776, 1.988, -9.248], [-1.15, 2.484, -9.235], [-0.064, 0.093, -7.628], [-9.713, 3.276, -7.685], [-3.129, 5.103, -7.538], [-6.462, 3.073, -7.588], [-3.365, 3.113, -7.423], [-6.405, 5.092, -7.318], [-4.772, 0.61, -6.564], [-8.115, 0.544, -6.617], [-1.579, 0.632, -6.527], [-8.139, 2.54, -6.604], [-1.671, 2.612, -6.536], [-4.923, 2.595, -6.35], [-4.849, 0.04, -4.634], [-4.869, 3.296, -4.597], [-1.611, 0.005, -4.647], [-1.616, 3.249, -4.7], [-8.113, -0.015, -4.677], [-8.095, 3.216, -4.754], [-6.478, 2.62, -3.74], [-6.478, 0.64, -3.74], [-3.239, 2.62, -3.74], [-3.239, 0.64, -3.74], [0.0, 2.62, -3.74], [0.0, 0.64, -3.74], [-3.239, 0.008, -1.87], [-3.239, 3.253, -1.87], [0.0, 0.008, -1.87], [0.0, 3.253, -1.87], [-6.478, 0.008, -1.87], [-6.478, 3.253, -1.87], [-4.858, 2.62, -0.935], [-4.858, 0.64, -0.935], [-1.619, 2.62, -0.935], [-1.619, 0.64, -0.935], [-8.097, 2.62, -0.935], [-8.097, 0.64, -0.935], [-1.619, 0.008, 0.935], [-1.619, 3.253, 0.935], [-8.097, 0.008, 0.935], [-8.097, 3.253, 0.935], [-4.858, 0.008, 0.935], [-4.858, 3.253, 0.935], [-3.239, 2.62, 1.87], [-3.239, 0.64, 1.87], [0.0, 2.62, 1.87], [0.0, 0.64, 1.87], [-6.478, 2.62, 1.87], [-6.478, 0.64, 1.87], [0.0, 0.008, 3.74], [0.0, 3.253, 3.74], [-6.478, 0.008, 3.74], [-6.478, 3.253, 3.74], [-3.239, 0.008, 3.74], [-3.239, 3.253, 3.74], [-1.626, 2.617, 4.672], [-1.622, 0.632, 4.691], [-8.094, 2.629, 4.646], [-8.098, 0.658, 4.631], [-4.855, 2.623, 4.67], [-4.855, 0.642, 4.674], [-8.097, 5.21, 6.435], [-4.817, 5.202, 6.5], [-1.651, 5.19, 6.525], [-8.079, 3.242, 6.553], [-4.83, 3.223, 6.587], [-1.658, 3.206, 6.597], [-6.484, 0.652, 7.35], [-9.7, 0.622, 7.389], [-9.709, 2.598, 7.418], [-6.462, 2.625, 7.486], [-3.242, 0.555, 7.535], [-3.26, 2.537, 7.555], [-6.536, 5.189, 9.103], [-9.573, 5.161, 9.16], [-3.28, 5.022, 9.35], [-9.675, 3.19, 9.354], [-6.457, 3.228, 9.418], [-3.277, 3.031, 9.545], [-1.541, 2.359, 10.152], [-1.554, 0.389, 10.142], [-4.936, 0.444, 10.194], [-8.058, 0.606, 10.329], [-8.072, 2.573, 10.35], [-4.962, 2.419, 10.586], [-6.198, 4.947, 12.019], [-8.22, 3.716, 12.068], [-0.581, 4.914, 12.134], [-0.992, 2.393, 12.194], [-3.067, 2.31, 13.122], [-2.659, 4.888, 13.271], [-5.605, 2.347, 13.225], [-8.39, 2.421, 13.879], [-2.692, 4.903, 15.608], [-9.538, 4.853, 15.802], [-5.245, 2.358, 15.592], [-0.915, 2.275, 15.787], [-7.012, 4.989, 16.085], [-3.088, 2.295, 17.41], [-0.878, 3.656, 17.751], [-0.859, 0.909, 17.746], [-5.284, 1.011, 17.666], [-5.282, 3.639, 17.678], [-3.176, 4.908, 19.161], [-8.154, 2.352, 18.399], [-6.529, 4.933, 19.376], [-1.693, 2.298, 19.621], [-9.774, 4.951, 20.256], [-5.14, 2.296, 20.236], [-7.416, 1.033, 21.244], [-2.553, 3.588, 21.532], [-7.419, 3.614, 21.241], [-2.556, 1.015, 21.533], [-5.058, 4.895, 22.591], [-9.848, 2.34, 22.546], [-6.578, 2.318, 23.195], [-1.605, 4.916, 23.322], [-8.026, 4.966, 23.908], [-3.202, 2.269, 24.039], [-5.651, 3.585, 25.116], [-0.784, 1.039, 25.158], [-5.646, 1.048, 25.112], [-0.782, 3.599, 25.166], [-3.303, 4.851, 26.373], [-7.944, 2.365, 26.196], [-6.436, 4.928, 26.969], [-1.723, 2.321, 27.011], [-9.886, 4.986, 27.594], [-5.053, 2.172, 28.089]]}, "structure_relaxed_in_r2scan": {"lattice_angstrom": [[0.0, 5.226, 0.0], [-9.716, 0.0, 0.0], [2.878, 0.566, 44.636]], "species": ["Ni", "Ni", "Ni", "Ni", "La", "La", "Ni", "Ni", "O", "La", "Zn", "Zn", "La", "O", "O", "Zn", "La", "O", "O", "La", "Zn", "Zn", "O", "Zn", "O", "O", "Zn", "O", "O", "O", "Zn", "Zn", "Zn", "Zn", "O", "Zn", "O", "Zn", "O", "Zn", "O", "Zn", "O", "Zn", "O", "Zn", "O", "Zn", "O", "Zn", "O", "Zn", "O", "Zn", "O", "Zn", "O", "Zn", "O", "Zn", "O", "Zn", "O", "Zn", "O", "Zn", "O", "Zn", "O", "Zn", "O", "Zn", "O", "Zn", "O", "Zn", "O", "Zn", "O", "Zn", "O", "Zn", "Zn", "Zn", "O", "O", "O", "O", "O", "Zn", "Zn", "O", "Zn", "Zn", "Zn", "Zn", "O", "O", "O", "Zn", "O", "O", "O", "Zn", "Zn", "La", "O", "La", "O", "La", "O", "Ni", "La", "La", "Ni", "Zn", "Zn", "La", "Zn", "Ni", "Ni", "Ni", "Ni", "La", "La", "Ni", "Ni", "La", "La", "Ni", "Ni", "Ni", "Ni", "La", "La", "Ni", "Ni", "La", "La", "Ni", "Ni", "Ni", "Ni", "La", "La", "Ni", "Ni", "La", "La"], "cartesian_positions_angstrom": [[-5.541, 0.362, -15.7], [-0.773, 0.385, -15.785], [-0.728, 3.201, -15.806], [-5.566, 3.064, -15.637], [-2.969, 1.876, -14.737], [-8.419, 4.109, -14.05], [-4.461, 4.403, -13.929], [-1.936, 4.429, -13.972], [-8.177, 1.524, -13.594], [-5.954, 1.838, -12.894], [-3.251, 0.348, -12.099], [-2.815, 3.162, -11.944], [-0.136, 1.196, -11.862], [-8.781, 4.36, -11.876], [-6.428, 2.614, -10.85], [-2.451, 4.707, -9.898], [-7.881, 4.037, -9.724], [-9.6, 0.826, -9.538], [-6.214, 0.212, -9.194], [-4.816, 1.996, -9.275], [-1.169, 2.513, -9.243], [-0.097, 0.091, -7.623], [-9.71, 3.276, -7.664], [-3.128, 5.092, -7.579], [-6.466, 3.078, -7.559], [-3.374, 3.106, -7.405], [-6.396, 5.086, -7.276], [-4.76, 0.603, -6.553], [-8.123, 0.539, -6.608], [-1.588, 0.643, -6.517], [-8.15, 2.53, -6.61], [-1.671, 2.622, -6.547], [-4.914, 2.585, -6.346], [-4.843, 0.034, -4.643], [-4.87, 3.292, -4.587], [-1.612, 0.005, -4.664], [-1.618, 3.249, -4.692], [-8.118, -0.018, -4.687], [-8.096, 3.213, -4.744], [-6.478, 2.62, -3.74], [-6.478, 0.64, -3.74], [-3.239, 2.62, -3.74], [-3.239, 0.64, -3.74], [0.0, 2.62, -3.74], [0.0, 0.64, -3.74], [-3.239, 0.008, -1.87], [-3.239, 3.253, -1.87], [0.0, 0.008, -1.87], [0.0, 3.253, -1.87], [-6.478, 0.008, -1.87], [-6.478, 3.253, -1.87], [-4.858, 2.62, -0.935], [-4.858, 0.64, -0.935], [-1.619, 2.62, -0.935], [-1.619, 0.64, -0.935], [-8.097, 2.62, -0.935], [-8.097, 0.64, -0.935], [-1.619, 0.008, 0.935], [-1.619, 3.253, 0.935], [-8.097, 0.008, 0.935], [-8.097, 3.253, 0.935], [-4.858, 0.008, 0.935], [-4.858, 3.253, 0.935], [-3.239, 2.62, 1.87], [-3.239, 0.64, 1.87], [0.0, 2.62, 1.87], [0.0, 0.64, 1.87], [-6.478, 2.62, 1.87], [-6.478, 0.64, 1.87], [0.0, 0.008, 3.74], [0.0, 3.253, 3.74], [-6.478, 0.008, 3.74], [-6.478, 3.253, 3.74], [-3.239, 0.008, 3.74], [-3.239, 3.253, 3.74], [-1.628, 2.615, 4.68], [-1.622, 0.631, 4.686], [-8.094, 2.625, 4.647], [-8.098, 0.658, 4.617], [-4.854, 2.62, 4.677], [-4.853, 0.639, 4.669], [-8.097, 5.206, 6.426], [-4.809, 5.197, 6.503], [-1.658, 5.187, 6.531], [-8.078, 3.241, 6.536], [-4.825, 3.22, 6.579], [-1.667, 3.204, 6.591], [-6.483, 0.648, 7.332], [-9.699, 0.619, 7.373], [-9.71, 2.594, 7.408], [-6.46, 2.618, 7.481], [-3.242, 0.552, 7.54], [-3.266, 2.534, 7.58], [-6.536, 5.182, 9.089], [-9.57, 5.162, 9.153], [-3.274, 5.03, 9.38], [-9.682, 3.189, 9.316], [-6.458, 3.221, 9.384], [-3.276, 3.038, 9.545], [-1.539, 2.367, 10.151], [-1.537, 0.395, 10.14], [-4.946, 0.452, 10.18], [-8.056, 0.615, 10.303], [-8.082, 2.581, 10.315], [-4.977, 2.433, 10.596], [-6.206, 4.982, 12.007], [-8.181, 3.663, 12.01], [-0.57, 4.907, 12.148], [-1.029, 2.454, 12.145], [-3.045, 2.313, 13.138], [-2.612, 4.913, 13.288], [-5.541, 2.385, 13.251], [-8.269, 2.43, 13.859], [-2.696, 4.914, 15.613], [-9.598, 4.889, 15.813], [-5.234, 2.365, 15.608], [-0.818, 2.284, 15.812], [-7.016, 5.005, 16.094], [-3.085, 2.299, 17.398], [-0.852, 3.645, 17.791], [-0.838, 0.938, 17.79], [-5.258, 1.003, 17.666], [-5.261, 3.624, 17.694], [-3.112, 4.911, 19.182], [-8.127, 2.375, 18.404], [-6.494, 4.936, 19.389], [-1.725, 2.301, 19.664], [-9.761, 4.962, 20.284], [-5.192, 2.288, 20.216], [-7.454, 1.024, 21.259], [-2.59, 3.573, 21.593], [-7.459, 3.633, 21.259], [-2.593, 1.027, 21.593], [-5.067, 4.888, 22.611], [-9.898, 2.351, 22.604], [-6.617, 2.323, 23.231], [-1.608, 4.919, 23.381], [-8.01, 4.986, 23.933], [-3.209, 2.251, 24.129], [-5.636, 3.597, 25.165], [-0.797, 1.051, 25.221], [-5.628, 1.044, 25.161], [-0.798, 3.608, 25.25], [-3.364, 4.822, 26.509], [-7.903, 2.412, 26.253], [-6.465, 4.961, 27.035], [-1.752, 2.322, 27.12], [-9.947, 5.052, 27.66], [-5.137, 2.157, 28.317]]}}], "notes_on_the_results": {"notes": ["in cell 1 one or more of the contact's atoms have at least four O neighbours, as in their oxide, which the mixed layer's thickness can miss; the barrier is that of this reacted interface", "at electron barriers under 0.37 eV the Fermi level is inside r²SCAN's own conduction band, whose electrons may hold the barrier up", "in its cell the two crystals have mixed, so the interface isn't abrupt: the barrier there is that of the mixed layer found, and not of the contact's own crystal and face, and the interface energy includes the heat of that reaction, as far as this thin cell and short search let it go", "the search could add or remove atoms at the chemical potentials given, as if from a reservoir, and the interface energy includes what that gained; had the two crystals been their only source, with pure elements left over, the same cells would give −1.82 J/m², or less if those elements reacted in turn"]}, "run_times": ["structure search with the learned potential PET-MAD (149 atoms): 775 s on 16 vCPUs (AMD EPYC).", "r²SCAN relaxation in our DFT code (149 atoms): 1,624 s on 16 vCPUs (Intel Xeon).", "r²SCAN single point in our DFT code (149 atoms): 1,458 s on 16 vCPUs (AMD EPYC)."]}